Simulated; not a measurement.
{"formula": "Ba3O2(PO4)", "space_group": "Cm", "property": "electric field gradients and quadrupole couplings", "method": {"name": "r²SCAN", "program": "dft", "known_error": "In our tests on 74 crystals, none a known magnet or with a U, 83 quadrupole couplings lay typically 10% from the measured ones, but small ones can be far off, and in four salts with nearly degenerate d orbitals Fe's Mössbauer splittings were mostly 1.6 to 3 times too large."}, "notes": ["The gradients are for atoms at rest. Vzz is the tensor's principal value of largest size. A coupling is the size of eQVzz/h, for the isotope's tabulated quadrupole moment Q (Stone, IAEA, INDC(NDS)-0833, 2021). A site's number counts its element's sites in the structure's order.", "The gradients are those of the magnetic state, whose order, uneven filling of the orbitals or slight distortion can give a site a gradient or an asymmetry that the structure's symmetry forbids. Where it makes a site's atoms differ, the largest is given. An NQR line leaves out the hyperfine field of that order, which would split it.", "The remaining notes are on the crystal's structure and ground state.", "Where the moments lie on non-metals, the gap in r²SCAN can be far narrower than a hybrid functional's.", "r²SCAN can choose the wrong magnetic order, or give one to a crystal that really has none."], "caution": "Some of these results are doubtful; see the notes after them.", "structure": {"cell": {"a": 13.269, "b": 10.46, "c": 5.514, "beta": 90.54}, "sites": [["Ba", "2a", 0, 0, 0], ["Ba", "2a", 0.2146, 0, 0.5056], ["Ba", "4b", 0.0029, 0.3059, 0.4736], ["Ba", "4b", 0.2311, 0.3041, 0.9773], ["P", "2a", 0.4147, 0, 0.9303], ["P", "2a", 0.8108, 0, 0.4425], ["O", "2a", 0.4065, 0, 0.2103], ["O", "2a", 0.5258, 0, 0.8457], ["O", "2a", 0.7006, 0, 0.3462], ["O", "2a", 0.8149, 0, 0.7223], ["O", "4b", 0.1048, 0.1637, 0.757], ["O", "4b", 0.1172, 0.1618, 0.2162], ["O", "4b", 0.3616, 0.1206, 0.8239], ["O", "4b", 0.3652, 0.3789, 0.3453]], "relaxed_in": "r²SCAN", "starting_structure": "a calculated one from the Alexandria database"}, "values": {"sites": {"Ba1": {"Vzz_1e21_V_per_m2": -5.66, "asymmetry": 0.4, "isotope": "137Ba", "quadrupole_coupling_size_MHz": 32.3, "highest_NQR_line_MHz": 16.6}, "Ba2": {"Vzz_1e21_V_per_m2": -6.8, "asymmetry": 0.25, "isotope": "137Ba", "quadrupole_coupling_size_MHz": 38.8, "highest_NQR_line_MHz": 19.6}, "Ba3": {"Vzz_1e21_V_per_m2": -13.7, "asymmetry": 0.96, "isotope": "137Ba", "quadrupole_coupling_size_MHz": 78.1, "highest_NQR_line_MHz": 44.7}, "Ba4": {"Vzz_1e21_V_per_m2": -19.4, "asymmetry": 0.61, "isotope": "137Ba", "quadrupole_coupling_size_MHz": 111, "highest_NQR_line_MHz": 58.6}, "P1": {"Vzz_1e21_V_per_m2": -0.72, "asymmetry": 0.5}, "P2": {"Vzz_1e21_V_per_m2": -0.59, "asymmetry": 0.35}, "O1": {"Vzz_1e21_V_per_m2": 8.27, "asymmetry": 0.04, "Vzz_axis": "towards a neighbouring P", "isotope": "17O", "quadrupole_coupling_size_MHz": 5.12, "highest_NQR_line_MHz": 1.53}, "O2": {"Vzz_1e21_V_per_m2": 7.94, "asymmetry": 0.07, "Vzz_axis": "towards a neighbouring P", "isotope": "17O", "quadrupole_coupling_size_MHz": 4.92, "highest_NQR_line_MHz": 1.47}, "O3": {"Vzz_1e21_V_per_m2": 7.85, "asymmetry": 0.03, "Vzz_axis": "towards a neighbouring P", "isotope": "17O", "quadrupole_coupling_size_MHz": 4.86, "highest_NQR_line_MHz": 1.46}, "O4": {"Vzz_1e21_V_per_m2": 8.15, "asymmetry": 0.07, "Vzz_axis": "along c (towards a neighbouring P)", "isotope": "17O", "quadrupole_coupling_size_MHz": 5.05, "highest_NQR_line_MHz": 1.51}, "O5": {"Vzz_1e21_V_per_m2": 13.2, "asymmetry": 0.03, "Vzz_axis": "along c (towards a neighbouring O)", "isotope": "17O", "quadrupole_coupling_size_MHz": 8.2, "highest_NQR_line_MHz": 2.46}, "O6": {"Vzz_1e21_V_per_m2": 13.9, "asymmetry": 0.02, "Vzz_axis": "towards a neighbouring O", "isotope": "17O", "quadrupole_coupling_size_MHz": 8.6, "highest_NQR_line_MHz": 2.58}, "O7": {"Vzz_1e21_V_per_m2": 8.04, "asymmetry": 0.1, "Vzz_axis": "towards a neighbouring P", "isotope": "17O", "quadrupole_coupling_size_MHz": 4.98, "highest_NQR_line_MHz": 1.49}, "O8": {"Vzz_1e21_V_per_m2": 8.1, "asymmetry": 0.08, "Vzz_axis": "towards a neighbouring P", "isotope": "17O", "quadrupole_coupling_size_MHz": 5.01, "highest_NQR_line_MHz": 1.5}}}, "ground_state": {"method": "r²SCAN", "program": "dft", "energy_above_hull_meV_per_atom": 115, "magnetic_order": "antiferromagnetic"}, "notes_on_the_results": {"notes": ["By Löwdin's projections, O1's p orbital along the axis of Vzz holds 1.55 electrons, and the two across it 1.77 each on average; O5's p orbital along the axis of Vzz holds 1.34 electrons, and the two across it 1.73 each on average; O6's p orbital along the axis of Vzz holds 1.33 electrons, and the two across it 1.73 each on average. These counts move charge from anions to cations, so they compare only between sites with like neighbours, and to about 0.03 electron. In our tests such counts followed large changes of a gradient, but not always those of about 10%.", "Where the asymmetry is near 1, Vzz's sign and axis say little.", "The remaining notes are on the crystal's structure and ground state.", "The crystal's relaxation began in space group Cmc2_1 with 20 atoms in the primitive cell, and didn't keep that symmetry.", "Against the structure on which the magnetic orders were first compared, the lowest one's relaxation strains the crystal by up to 1.1% and shifts atoms by up to 0.12 Å."]}, "run_times": {"this_property": ["r²SCAN single point with electric field gradients (40 atoms, 128 k-points, spin-polarised): 8.3 min on 16 vCPUs (AMD EPYC).", "r²SCAN single point (40 atoms, 128 k-points, spin-polarised): 9.7 min on 16 vCPUs (AMD EPYC).", "Together these used 4.8 vCPU-hours."]}}